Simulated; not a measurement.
{"formula": "YMgScSe4", "space_group": "Imma", "property": "dielectric response", "method": {"name": "r²SCAN perturbation theory for the field, and r²SCAN+rVV10 finite displacements for the vibrations, at 0 K", "program": "dft", "known_error": "In our tests against measurements, in r²SCAN, electronic permittivities over 5, in transition metals' compounds, were typically 16% too high (12 crystals), and static ones under 20 in those compounds were 13% off (10, mostly measured at room temperature)."}, "notes": ["The indices and the reflectance, at normal incidence, hold well below the gap and above the vibrations, and the polarisability is by Clausius and Mossotti's relation. A single permittivity is a mean over directions, and the single index and the reflectance follow from the mean electronic permittivity. The principal indices are listed lowest first, and the birefringence is their spread.", "Tensors have x along a and y in the plane of a and b, and a Born tensor is that of the atom at its site's listed position, with a row for each direction of the field. An element's sites are numbered in the structure's order.", "The listed frequencies are harmonic, at Γ and transverse, with each degenerate set given once. Stability away from Γ wasn't calculated.", "The remaining notes are on the crystal's structure and ground state.", "The gap in r²SCAN+rVV10 is typically 20 to 30% too narrow, by our tests."], "structure": {"cell": {"a": 7.972, "b": 8.092, "c": 11.37}, "sites": [["Y", "4a", 0, 0, 0], ["Mg", "4e", 0, 0.25, 0.6267], ["Sc", "4c", 0.25, 0.25, 0.25], ["Se", "8h", 0, 0.0191, 0.2497], ["Se", "8i", 0.2468, 0.25, 0.0117]], "relaxed_in": "r²SCAN+rVV10", "starting_structure": "a calculated one from the Alexandria database"}, "values": {"static_permittivity": 13.5, "electronic_permittivity": 6.12, "ionic_permittivity": 7.35, "refractive_index": 2.47, "principal_refractive_indices": [2.442, 2.474, 2.504], "birefringence": 0.062, "reflectance_below_the_gap": 0.18, "electronic_polarisability_Å3_per_formula_unit": 27.6, "static_permittivity_tensor": [[14.5, 0, 0], [0, 12.5, 0], [0, 0, 13.4]], "electronic_permittivity_tensor": [[6.27, 0, 0], [0, 5.96, 0], [0, 0, 6.12]], "born_charges_e": [{"site": "Y", "mean": 3.55, "tensor": [[2.97, 0, 0], [0, 4.14, 1.25], [0, 1.34, 3.53]]}, {"site": "Mg", "mean": 2.45, "tensor": [[2.29, 0, 0], [0, 2.6, 0], [0, 0, 2.46]]}, {"site": "Sc", "mean": 3.55, "tensor": [[4.43, 0, 0.84], [0, 2.62, 0], [0.78, 0, 3.59]]}, {"site": "Se1", "mean": -2.39, "tensor": [[-2.49, 0, 0], [0, -2.5, 0.05], [0, 0.08, -2.19]]}, {"site": "Se2", "mean": -2.38, "tensor": [[-2.36, 0, 0.07], [0, -2.18, 0], [0.03, 0, -2.6]]}], "infrared_active_frequencies_cm-1": [56, 64, 82, 87, 91, 97, 162, 165, 168, 173, 175, 180, 189, 246, 250, 250, 264, 269, 270, 276], "permittivity_that_each_adds": [0.01, 0.01, 0.04, 0.09, 0.28, 0.08, 0.99, 0.01, 1.47, 0.68, 1.29, 0.0, 0.68, 0.67, 0.24, 0.47, 0.0, 0.24, 0.0, 0.11], "other_optical_frequencies_cm-1": [54, 103, 115, 116, 117, 121, 130, 131, 134, 136, 161, 164, 164, 170, 181, 207, 260, 270, 272], "highest_polar_longitudinal_frequency_cm-1": 312}, "ground_state": {"method": "r²SCAN+rVV10", "program": "dft", "energy_above_hull_meV_per_atom": 13, "magnetic_order": "none"}, "notes_on_the_results": {"notes": ["Of the 7.35 that the ions add to the mean permittivity, 1.47 comes from the vibration at 168 cm⁻¹ (kinetic energy 61% Y and 35% Se), 1.29 from that at 175 cm⁻¹ (76% Sc and 24% Se) and 0.99 from that at 162 cm⁻¹ (49% Se and 46% Y). The lowest vibration that adds 0.1 or more is at 91 cm⁻¹ (73% Se and 13% Mg), and adds 0.28. The polar vibrations' mean frequency, weighted by what each adds and taken over inverse squares, is 169 cm⁻¹.", "The lowest optical vibration's kinetic energy is 56% Se and 38% Y, and the highest one's 57% Sc, 24% Mg and 11% Y.", "The structure's symmetry forbids piezoelectricity."]}, "run_times": {"this_property": ["r²SCAN+rVV10 finite-difference Γ-point phonons with their ground state (14 atoms, 48 k-points): 83 s on 16 vCPUs (AMD EPYC).", "r²SCAN DFPT permittivity and Born charges with their ground state (14 atoms, 48 k-points, further k-points of its own for the field's response): 52 s on 16 vCPUs (AMD EPYC).", "Together these used 36 vCPU-minutes."]}}